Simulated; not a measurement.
{"formula": "C15H15FN2O3", "space_group": "P-1", "property": "Bader charges", "method": {"name": "r²SCAN+rVV10, with Bader's analysis of the density", "program": "our DFT code", "known_error": "In our tests on over 100 crystals, our DFT code's and VASP's mean charges of an element differed by 0.01 e in the median, and by about 0.3 e at most, in perchlorates, where our DFT code's match a calculation with all the electrons."}, "notes": ["Sites are numbered by element in the order of the structure's list, and are given only where an element's atoms differ by 0.05 e or more.", "A Bader charge is not an oxidation state: in a salt it's usually smaller, and in an alloy it also counts how the atoms share the space.", "Our own script averages the atoms' charges, and gives any maximum of the density on a bond between two like atoms of a non-metal or metalloid to those atoms.", "The remaining notes are on the crystal's structure and ground state.", "In a crystal of molecules, the gap in r²SCAN+rVV10 was typically 35 to 45% narrower than by G₀W₀ in our tests."], "values": {"mean_charges_e": {"C": 0.39, "H": 0.07, "O": -1.22, "N": -1.3, "F": -0.69}, "charges_of_unlike_sites_e": {"C1": 1.98, "C2": 1.38, "C3": 0.01, "C4": 1.51, "C5": 0.02, "C6": 0.37, "C7": -0.01, "C8": 0.47, "C9": 0.03, "C10": -0.02, "C11": 0.02, "C12": 0.02, "C13": -0.01, "C14": 0.01, "C15": 0.03, "H1": 0.02, "H2": 0.53, "H3": 0.0, "H4": 0.02, "H5": 0.09, "H6": 0.03, "H7": 0.13, "H8": 0.03, "H9": 0.02, "H10": -0.01, "H11": 0.12, "H12": 0.11, "H13": 0.01, "H14": 0.01, "H15": 0.01, "O1": -1.16, "O2": -1.27, "O3": -1.22}, "mean_basin_volumes_Å3": {"C": 8.4, "H": 6.3, "O": 18.9, "N": 12.4, "F": 15.8}}, "structure": {"cell": {"a": 5.825, "b": 10.773, "c": 11.708, "alpha": 106.16, "beta": 101.37, "gamma": 106.04}, "sites": [["C", "2i", 0.0087, 0.1849, 0.0919], ["C", "2i", 0.0281, 0.3905, 0.2652], ["C", "2i", 0.1707, 0.76, 0.1799], ["C", "2i", 0.1904, 0.6722, 0.9598], ["C", "2i", 0.244, 0.8882, 0.2958], ["C", "2i", 0.2595, 0.7991, 0.0757], ["C", "2i", 0.2723, 0.4993, 0.3257], ["C", "2i", 0.2687, 0.2987, 0.5488], ["C", "2i", 0.3063, 0.3841, 0.669], ["C", "2i", 0.3171, 0.588, 0.4475], ["C", "2i", 0.3836, 0.995, 0.7646], ["C", "2i", 0.4522, 0.3099, 0.4885], ["C", "2i", 0.4612, 0.5142, 0.2675], ["C", "2i", 0.4567, 0.1233, 0.8802], ["C", "2i", 0.4746, 0.0322, 0.6607], ["H", "2i", 0.0315, 0.2953, 0.8548], ["H", "2i", 0.1288, 0.9738, 0.0802], ["H", "2i", 0.1435, 0.9558, 0.2757], ["H", "2i", 0.1848, 0.8579, 0.3699], ["H", "2i", 0.1565, 0.3718, 0.7114], ["H", "2i", 0.1811, 0.9434, 0.7334], ["H", "2i", 0.1713, 0.5753, 0.4924], ["H", "2i", 0.2584, 0.6881, 0.201], ["H", "2i", 0.3667, 0.1947, 0.8597], ["H", "2i", 0.3754, 0.0953, 0.6292], ["H", "2i", 0.411, 0.2423, 0.3934], ["H", "2i", 0.4298, 0.4471, 0.1735], ["H", "2i", 0.3986, 0.0966, 0.9564], ["H", "2i", 0.4275, 0.9388, 0.5803], ["H", "2i", 0.4625, 0.9207, 0.7881], ["O", "2i", 0.1336, 0.6385, 0.6861], ["O", "2i", 0.1397, 0.145, 0.1586], ["O", "2i", 0.2649, 0.5765, 0.9491], ["N", "2i", 0.0263, 0.688, 0.8664], ["N", "2i", 0.1228, 0.878, 0.0286], ["F", "2i", 0.0438, 0.1999, 0.4874]], "relaxed_in": "r²SCAN+rVV10", "starting_structure": "a measured one from the Crystallography Open Database"}, "ground_state": {"method": "r²SCAN+rVV10", "program": "our DFT code", "energy_above_hull_meV_per_atom": 196, "magnetic_order": "none"}, "notes_on_the_results": {"notes": ["The remaining notes are on the crystal's structure and ground state.", "Its volume ends 7% smaller than in the measured structure from which it began. The calculation leaves out thermal and zero-point expansion."]}, "run_times": {"this_property": ["Our DFT code, r²SCAN+rVV10 single point with Bader charges (72 atoms, 80 k-points): 59 s on 16 vCPUs (Intel Xeon)."]}}